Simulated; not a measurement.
{"formula": "Ba3Fe2RuO9", "space_group": "P6_3mc", "property": "plasma frequency and Fermi velocity", "method": {"name": "r²SCAN+U (U = 2.5 eV on Fe)", "program": "The DFT code and BoltzTraP2 26.3.1", "known_error": "In our tests on 28 metals, its plasma frequencies missed the measured ones by 13% in the median and were mostly too high, most of all in the magnets Fe and FeSn, at 1.7 and 2.6 times the measured."}, "notes": ["BoltzTraP2 interpolated the bands from 183 irreducible k-points. The sums over the Fermi surface are at 300 K, without spin–orbit coupling. The plasma frequency is Drude's, unscreened. All electrons are taken to have one mean free path λ, which isn't calculated. Correlations that make electrons heavier are left out.", "These figures depend on the U, and this method can leave a real Mott insulator metallic.", "These are the figures of the magnetic order that is given, and can change much with that order.", "The remaining notes are on the crystal's structure and ground state.", "r²SCAN+U can choose the wrong magnetic order, or give one to a crystal that really has none."], "caution": "Some of these results are doubtful; see the notes after them.", "values": {"plasma_frequency_eV": 0.32, "rms_fermi_velocity_1e5_m_per_s": 0.45, "resistivity_times_mean_free_path_1e-16_ohm_m2": 220, "lowest_plasma_frequency_eV": 0.12, "highest_plasma_frequency_eV": 0.39, "resistivity_times_mean_free_path_along_best_axis_1e-16_ohm_m2": 157, "resistivity_times_mean_free_path_along_worst_axis_1e-16_ohm_m2": null}, "structure": {"cell": {"a": 5.742, "c": 14.094}, "sites": [["Ba", "2a", 0, 0, 0], ["Ba", "2b", "1/3", "2/3", 0.1564], ["Ba", "2b", "1/3", "2/3", 0.8409], ["Fe", "2a", 0, 0, 0.2418], ["Fe", "2b", "1/3", "2/3", 0.6044], ["Ru", "2b", "1/3", "2/3", 0.4091], ["O", "6c", 0.1711, 0.8289, 0.3352], ["O", "6c", 0.1657, 0.8343, 0.6698], ["O", "6c", 0.485, 0.515, 0.4956]], "relaxed_in": "r²SCAN+U (U = 2.5 eV on Fe)", "starting_structure": "a guess, made by putting other elements into another crystal's structure, and relaxing or resizing it with learned potentials"}, "ground_state": {"method": "r²SCAN+U", "program": "dft", "energy_above_hull_meV_per_atom": 0, "magnetic_order": "antiferromagnetic", "kind_of_order_is_decided_in_this_method": false}, "notes_on_the_results": {"notes": ["The plasma frequency is 0.39 eV in the ab plane and 0.12 along c, with a root mean square of 0.32. On their own k-mesh, these sums have 0.27 states per eV and atom at the Fermi level.", "The resistivity times λ is 157 × 10⁻¹⁶ Ω m² in the ab plane and 1100 along c, with a harmonic mean of 220. A product of over 999 isn't given as a value, since it is only rough, and the k-mesh's noise can make it far too low.", "A plasma frequency under 0.2 eV may be mostly the k-mesh's noise.", "The remaining notes are on the crystal's structure and ground state.", "The magnetic order is undecided, since the lowest states are too close to rank with confidence.", "Against the structure on which the magnetic orders were first compared, the lowest one's relaxation shifts atoms by up to 0.06 Å.", "The ground state's Fermi level lies about 0.1 eV below a gap of about 0.7 eV, with 2 holes between them for every 30 atoms.", "The crystal comes out as a metal with its U, which suits insulators: a U favours moments, and an order of charges or orbitals that would open a gap can be missed.", "The ground state leaves out spin–orbit coupling, which is strong on Ru, and can change or remove the moments, and with them the order and any gap."]}, "run_times": {"this_property": ["r²SCAN+U single point with band energies, 5 runs (30 atoms, 324 k-points, spin-polarised): from 62 s (bands at 81 k-points) to 4.7 min (bands at 320 k-points) on 16 vCPUs (AMD EPYC), summing to 13 min.", "BoltzTraP2, band interpolation and Boltzmann transport, 3 runs (30 atoms, 10 bands): from 2 s (35 irreducible k-points) to 3 s (183 irreducible k-points) on 4 vCPUs (AMD EPYC), summing to 7 s.", "Together these used 3.5 vCPU-hours."]}}